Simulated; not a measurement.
{"formula": "YBiF6", "space_group": "Fm-3m", "property": "elastic stiffness", "method": {"name": "r²SCAN, from the stresses under small strains with the atoms relaxed, at 0 K", "program": "dft", "known_error": "In our tests of r²SCAN on semiconductors and insulators without moments, the bulk modulus was typically 6% from the measured one (167 crystals), and the shear modulus 4%, mostly too high (57)."}, "notes": ["The values leave out spin–orbit coupling.", "The remaining notes are on the crystal's structure and ground state.", "Without spin–orbit coupling, the gap in r²SCAN of a compound of Pb, Bi or Po can be far wider than the real one, as it is in PbTe and Bi₂Te₃.", "With spin–orbit coupling a gap in r²SCAN is usually too narrow, so it needn't be nearer the real one than the gap without."], "caution": "Some of these results are doubtful; see the notes after them.", "structure": {"cell": {"a": 8.882}, "sites": [["Y", "4a", 0, 0, 0], ["Bi", "4b", 0.5, 0.5, 0.5], ["F", "24e", 0.245, 0, 0]], "relaxed_in": "r²SCAN", "starting_structure": "a calculated one from the Alexandria database"}, "values": {"bulk_modulus_GPa": null, "shear_modulus_GPa": null, "young_modulus_GPa": null, "poisson_ratio": null, "elastically_stable": null, "elastic_constants_GPa": null, "density_g_per_cm3": 3.9}, "ground_state": {"method": "r²SCAN", "program": "dft", "energy_above_hull_meV_per_atom": 117, "magnetic_order": "none"}, "notes_on_the_results": {"notes": ["A strain of about 1% moves atoms by up to 0.24 Å, too far for the stresses to be taken as linear in it, so there are no reliable elastic constants. The crystal is very soft along that motion, or unstable. Atoms of the site F move furthest, one of them roughly along [10−1], under the strain ε₂ = −1%, ε₄ = −1%, ε₆ = −1%.", "A linear fit to the stresses all the same gives, in GPa, C₁₁ = 159, C₁₂ = 4.2, C₄₄ = 10.1 (atoms relaxed under strains of about 1%). Hill's mean of those gives a bulk modulus of 55.7 GPa and a shear modulus of 26.2 GPa. These numbers may be far off, and don't count as results.", "The remaining notes are on the crystal's structure and ground state.", "The crystal's relaxation began in space group R-3 with 8 atoms in the primitive cell, and ended within 0.03 Å of the higher symmetry of space group Fm-3m."]}, "run_times": {"this_property": ["r²SCAN relaxation in a fixed cell for the elastic constants, 4 runs (8 atoms, 5×5×5 k-mesh): from 9 s (3 steps) to 25 s (8 steps) on 16 vCPUs (AMD EPYC), summing to 53 s."]}}